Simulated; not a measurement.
{"molecule": "CBr", "what": "The cross section and rate for the ionisation of bromomethylidyne radical by electrons, with its polarisability, in the gas", "formula": "CBr", "about": "Each species is calculated as one molecule in vacuum, in its lowest form found. Molecules are chosen to fill series, and some have never been made.", "series": ["The ions of MBr, in the gas", "The ions of CX, in the gas", "The ions of CHₙBr, in the gas", "The ions of CFₙBr, in the gas", "The ions of CClₙBr, in the gas", "The ions of CBrₙ, in the gas", "The ions of CBrIₙ, in the gas"], "method": {"structure": "The lowest form found of the neutral, a doublet, from starts that the learned potential OrbMol-v2 proposed. It was relaxed in ωB97X-D3(BJ), in PySCF.", "cross_section": "The binary-encounter-Bethe (BEB) model of Kim and Rudd (Phys. Rev. A 50, 3954), a formula with no fitted constant, on the binding and kinetic energies of Hartree–Fock orbitals from PySCF 2.15.1. Those are in def2-TZVP. The level with the largest share (87%) of the orbital that ωB97X-D3(BJ)'s ion lacks is moved to ωB97M-V's vertical ionisation energy, as is any that lies above that, and the others keep Hartree–Fock's energies, which are often too deep. The rates depend strongly on those levels, so they're rougher than the peak. It's the total over all the ions that a collision gives, but leaves out excitation followed by autoionisation. Orbitals of like energies are listed together. Atoms beyond Ne have that basis uncontracted, and SBKJC core potentials, after Huo and Kim (Chem. Phys. Lett. 319, 576). Ionisation from those cores is left out.", "on_G₀W₀'s_levels": "The same sum, on ωB97X-D3(BJ)'s orbitals in that basis, with their binding energies from PySCF's G₀W₀ (density-fitted, by analytic continuation), and with no level moved. Each estimates a band of the photoelectron spectrum, without spin–orbit coupling, though beyond about 20 eV a real band often breaks up into satellites. Levels that DFT puts deeper than 40 eV only keep DFT's energies, and are marked so. A level's make-up is Löwdin's, in the free atoms' orbitals. Each spin has levels of its own, which only roughly stand for the ion's multiplets.", "dipole_and_polarisability": "ωB97M-V without its VV10 term, in PySCF, with all electrons in x2c-TZVPPall and diffuse functions. The polarisability is the electronic part alone, from the dipole in small static fields."}, "checks_against_measurements": ["On 13 measured peak cross sections of main-group molecules (etchants, CO2 and halides of Si, Ga, Ge and Sn), BEB on Hartree–Fock's levels is off by a mean of 1.54 Å² (20.6%), and it misses the limits that were set beforehand (20% in values, 50% in their differences, and 85% of those with the right sign). Its mean signed error is -9.8%, and its largest is 3.71 Å². Its differences between related molecules are 38% off, and 10 of the 11 that are clearly not zero have the right sign. On those 13, BEB on G₀W₀'s levels is off by 22.7%, and misses the limits too. On 7 more (alcohols, oxides of nitrogen and C2H2), which are too few to judge, the two are off by 12.5% and 20.6%, or 16.1% and 19.5% with a rough value for SiMe4.", "The rates, and the cross sections away from the peak, aren't checked.", "On 240 measured photoelectron bands up to 20 eV, of 50 small closed-shell molecules with no metal (matched in order), G₀W₀ is off by a mean of 0.24 eV (1.6%) and at most 1.0 eV, which passes the limit of 3% that was set beforehand. On 58 measured first bands of closed shells, many with heavy atoms, G₀W₀ is off by a mean of 0.15 eV (1.3%) and at most 0.5 eV, which passes the limit of 3% that was set beforehand. Radicals' aren't checked.", "On 16 measured polarisabilities (of hydrides, halides, three metallocenes and OsO4), ωB97M-V is off by a mean of 0.31 Å³ (3.6%), which passes the limit of 6% that was set beforehand, as do its trends. It had no case like this one, so this counts as unchecked."], "vertical_ionisation_energy_eV": {"ωB97M-V": 8.92, "PBE0-D3(BJ)": 9.12, "r²SCAN-D4": 9.09, "B2GP-PLYP-D3(BJ)": 8.91, "CCSD(T)": 8.77}, "Hartree–Fock_orbitals_[binding_eV,kinetic_eV,electrons]": [[10.2, 30.3, 1, "moved to the ionisation energy"], [12.2, 30.9, 1], [12.5, 17.9, 1], [12.9, 17.9, 2], [13.0, 30.2, 1], [14.7, 24.4, 1], [19.5, 32.3, 1], [21.8, 35.2, 1], [30.2, 16.3, 1], [30.8, 18.4, 1], [309.0, 436.7, 2]], "BEB_cross_section_Å²": {"10 eV": 0.0975, "12 eV": 0.28, "15 eV": 1.04, "20 eV": 2.45, "30 eV": 4.23, "50 eV": 5.55, "70 eV": 5.72, "100 eV": 5.43, "200 eV": 4.15, "500 eV": 2.36, "1000 eV": 1.41}, "its_peak": {"eV": 66, "Å²": 5.73}, "BEB_rate_coefficient_for_Maxwellian_electrons_m³_per_s": {"kT = 2 eV": {"value": 1.9e-16, "with_the_methods'_highest_and_lowest_ionisation_energies": [1.7e-16, 2e-16]}, "kT = 3 eV": {"value": 1.4e-15, "with_the_methods'_highest_and_lowest_ionisation_energies": [1.3e-15, 1.5e-15]}, "kT = 5 eV": {"value": 8.8e-15, "with_the_methods'_highest_and_lowest_ionisation_energies": [8.5e-15, 9e-15]}, "kT = 10 eV": {"value": 4.3e-14, "with_the_methods'_highest_and_lowest_ionisation_energies": [4.3e-14, 4.4e-14]}}, "on_G₀W₀'s_levels": {"G₀W₀_levels_[binding_eV,kinetic_eV,electrons,make-up]": [[9.1, 33.0, 1, "67% C 2p, 31% Br 4p"], [11.8, 32.2, 1, "39% C 2p, 32% C 2s"], [12.5, 18.3, 1, "88% Br 4p"], [12.5, 32.0, 1, "40% C 2p, 30% Br 4p"], [12.9, 18.7, 2, "84% Br 4p"], [13.4, 21.0, 1, "68% Br 4p, 30% C 2p"], [18.4, 33.4, 1, "46% C 2s, 38% Br 4p"], [19.4, 35.4, 1, "50% C 2s, 31% Br 4p"], [26.6, 17.1, 2, "73% Br 4s"], [282.8, 435.8, 2, "100% C 1s", "DFT's"]], "BEB_cross_section_Å²": {"10 eV": 0.0711, "12 eV": 0.247, "15 eV": 1.08, "20 eV": 2.55, "30 eV": 4.46, "50 eV": 5.84, "70 eV": 6.01, "100 eV": 5.7, "200 eV": 4.35, "500 eV": 2.47, "1000 eV": 1.48}, "its_peak": {"eV": 66, "Å²": 6.02}, "BEB_rate_coefficient_for_Maxwellian_electrons_m³_per_s": {"kT = 2 eV": 1.8e-16, "kT = 3 eV": 1.4e-15, "kT = 5 eV": 9.1e-15, "kT = 10 eV": 4.5e-14}, "agreement": "Its first level, at 9.12 eV, is 2% above ωB97M-V's vertical ionisation energy without its spin–orbit shift. Its peak is 5% above that on Hartree–Fock's levels, and its rate at kT = 3 eV is within 1% of theirs."}, "in_ωB97M-V": {"dipole_moment_D": 1.54, "mean_polarisability_Å³": 5.06}, "atoms_in_ωB97X-D3(BJ)_Å": "C 0.000 0.000 0.000; Br 1.437 -0.142 -1.093", "run_times": ["ωB97X-D3(BJ) relaxations of a neutral species, with its vibrations, and its single points in four functionals and with spin–orbit coupling, and its ions at that structure, its Hartree–Fock orbitals and its dipole in small fields, in PySCF (2 atoms): 99 s on 4 vCPUs (Intel Xeon).", "ωB97X-D3(BJ) single points of a neutral and its cation, with the neutral's Hartree–Fock orbitals and G0W0 levels, in PySCF (2 atoms): 10 s on 4 vCPUs (AMD EPYC)."]}